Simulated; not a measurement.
{"formula": "Fe2IrCu", "space_group": "Cmmm", "property": "altermagnetism and spin splitting", "method": {"name": "r²SCAN", "program": "dft", "known_error": "Its classing of a given order agreed with a second analysis for all 137 antiferromagnets in our tests, so it is as sure as the calculated order and structure."}, "notes": ["The values leave out spin–orbit coupling.", "The remaining notes are on the crystal's structure and ground state.", "r²SCAN puts the magnetic metals Cr, Fe and Co too low in energy beside many of their compounds, so one that has been made can seem unstable, most of all where that element is among its competing phases.", "r²SCAN can give a metal moments that are too large, or that the real one lacks, and can choose the wrong order."], "values": {"is_altermagnet": false, "largest_spin_moment_within_a_sphere_μB": 3.14, "best_other_order_less_best_altermagnet_meV_per_magnetic_atom": -261}, "structure": {"cell": {"a": 5.297, "b": 6.979, "c": 2.762}, "sites": [["Fe", "4e", 0.25, 0.25, 0], ["Ir", "2c", 0.5, 0, 0.5], ["Cu", "2d", 0, 0, 0.5]], "relaxed_in": "r²SCAN", "starting_structure": "a calculated one from the Alexandria database"}, "ground_state": {"method": "r²SCAN", "program": "dft", "energy_above_hull_meV_per_atom": 89, "magnetic_order": "antiferromagnetic"}, "notes_on_the_results": {"notes": ["In the calculated order, spins are parallel out to 2.65 Å, and opposed in all of the Fe–Fe pairs at 2.76 Å and in none at 3.49 Å. The real crystal's pattern can be another.", "It isn't an altermagnet, since a translation takes one spin's atoms to the other's, which makes the two spins' bands the same at every k-point. Of the orders that were searched, the best altermagnet lies 261 meV per Fe higher. That compares the best order of each sort on the structure and k-points of the search's rougher runs, and so leaves out what each gains by relaxing."]}}